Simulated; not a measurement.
{"material": "amorphous SiO₂/largely crystalline HfO₂ with an oxide layer of 75% Dy and 25% Sc", "family": "dipole layers between amorphous silica and largely crystalline hafnia", "design": {"dopant": "Sc", "codopant": "Dy", "share": 75}, "added_cations_1e14_per_cm2": {"Dy": 5.44, "Sc": 1.81}, "method": "Learned potentials made this structure. NEP89 quenched the two films, and PET-MAD relaxed them, and then, with every mass set to 25 u, melted the middle of the stack at 5000 K, held it at 3200 K for 4.5 ps, cooled it to 1400 K in 9 ps and then to 100 K, and relaxed it. r²SCAN in our DFT code at 500 eV (PAW, Γ point, dipole correction) then relaxed it for up to 12 steps, towards 0.12 eV/Å. Atoms tagged 0 stayed where the potentials put them, and those tagged 2 moved as one body. The undoped stacks' and crystalline oxides' values were calculated beforehand in our DFT code, with the same PAW files. A threshold shift is the vacuum step of a blank, which is the same stack with a layer of HfO₂, less this stack's. The learned potential is poor for open 4f shells, so it melted Y in place of Dy, and only the DFT relaxation tells the two apart. There Dy is trivalent, with its 4f electrons held in the core, so their levels are left out of the gap.", "check_against_measurements": "This method missed its check: for six elements, differences between mean shifts were 0.32 V off, where 0.25 was allowed and predicting no change gives 0.44. That supports a large change's direction, and not its size. The other quantities are unchecked. Measured with Dy alone, in other stacks: about −0.25 V from a 1 nm cap, of which an unknown share reached the interface (Van Elshocht et al., Journal of Vacuum Science and Technology B 27, 209, 2009). Measured with Sc alone, in other stacks: −0.05 V for a whole film of its oxide, with fixed charge taken out (Adachi et al., ECS Transactions 11(4), 157, 2007).", "limits": "There is no silicon channel, gate metal or fixed charge, and the layer was put at the interface by hand. The potentials have no explicit long-range electrostatics. PET-MAD's energies favour large dipoles more than r²SCAN's do, so it probably exaggerates differences between layers. The slab's free faces can set its gap. The melt's height is fixed by an assumed volume for each oxide, which the added thickness mostly repeats.", "note": "This is one small glass. Its step scatters from glass to glass by 0.6 to 1.2 V, depending on the layer, so only the mean of many is a prediction. A state's shares are as our DFT code divides it among the atoms, and another division would give other shares.", "caution": "Some of these results are doubtful; see the notes after them.", "zero_of_the_shifts": "The blank only adds HfO₂ to HfO₂, which should shift nothing, yet its vacuum step lies 0.26 ± 0.05 V from that of the stack with no layer, for an unknown cause. So the zero of these shifts is unsure by about that much, and those from the blank were mostly more negative than the measured ones.", "threshold_shift_of_all_cells_V": {"mean": -0.432, "standard_error": 0.078, "cells": 127, "mean_from_the_stack_with_no_layer": -0.169}, "r2SCAN": {"vacuum_step_hafnia_less_silica_eV": -0.438, "slab_gap_eV": 3.674, "highest_filled_state_shares": {"O": 0.95, "Si": 0.0, "Hf": 0.05, "Dy": 0.0, "Sc": 0.0}, "lowest_empty_state_shares": {"O": 0.56, "Si": 0.06, "Hf": 0.09, "Dy": 0.23, "Sc": 0.06}, "threshold_shift_V": -1.18, "largest_force_left_eV_per_angstrom": 0.077, "dopants": {"Dy": {"effective_coordination_number": 4.61, "oxygen_bond_angstrom": 2.231, "share_of_its_oxygens_on_Si": 0.5, "share_of_its_oxygens_on_Hf": 0.54}, "Sc": {"effective_coordination_number": 5.47, "oxygen_bond_angstrom": 2.119, "share_of_its_oxygens_on_Si": 0.45, "share_of_its_oxygens_on_Hf": 0.73}}, "Si_O_Si_bridges": 40, "oxygens_on_one_Si": 16, "O_O_bonds": 0}, "structure_from_the_learned_potentials": {"cell_angstrom": [10.5, 10.5, 29.0], "elements": "O O O O Si O Si O O O O O Si O O Si Si Si O Si Si O O O Si O Si O O Si O O O Si O O O O O Si Si O O Si O O O O O Si Si O O O O O O Si Si O Si O O O Si Si O O Si O O Si O O Hf Hf O O O O O O O O O Hf Hf O Hf O Hf Hf Hf Hf O O Hf O Hf O O O O O O O O Hf Hf O Hf Hf Hf O O O Hf O O O O O O Hf O Hf O O O O O O Hf Hf O O O Hf O O O O Hf Hf O Dy O Sc Dy O Dy O O Dy O Dy O O Sc Dy O O O O", "tags": "10110000110111101011100100001110110111110001000101110100000011100101001011211212112221121211122221221211121222221122222121121111121221211112221211111111111111111111", "positions_angstrom": [[3.612, 0.488, 14.069], [8.443, 6.073, 7.804], [5.94, 5.047, 12.705], [4.789, 9.983, 11.749], [9.724, 2.888, 8.285], [2.887, 0.908, 7.989], [4.263, 3.494, 6.957], [10.034, 6.24, 5.794], [0.795, 9.161, 10.103], [0.197, 7.124, 11.775], [4.219, 4.968, 6.29], [8.688, 6.104, 10.573], [3.582, 1.765, 9.15], [4.278, 8.81, 9.44], [8.827, 6.22, 13.365], [7.697, 0.242, 5.815], [3.462, 2.801, 11.761], [8.454, 5.959, 6.17], [9.47, 1.904, 9.595], [0.793, 3.224, 13.201], [4.572, 5.558, 11.984], [3.634, 6.554, 8.152], [2.22, 6.694, 5.988], [10.12, 0.496, 11.927], [1.938, 1.7, 6.903], [7.77, 4.581, 5.58], [6.352, 8.117, 6.074], [4.83, 7.526, 5.93], [7.408, 4.195, 9.512], [5.145, 9.957, 10.17], [8.01, 1.904, 11.772], [3.028, 2.708, 6.201], [8.913, 8.827, 8.974], [8.62, 5.23, 9.207], [8.655, 2.882, 7.097], [10.411, 3.144, 11.831], [4.819, 6.541, 10.697], [0.463, 4.386, 14.269], [2.77, 1.978, 10.55], [9.574, 1.864, 11.222], [7.491, 9.409, 8.458], [9.236, 10.458, 5.371], [0.541, 7.594, 7.888], [1.322, 8.137, 11.256], [6.641, 9.567, 5.342], [3.904, 3.24, 8.549], [10.012, 4.357, 8.92], [6.725, 9.756, 9.863], [6.643, 8.289, 7.657], [3.794, 7.259, 9.626], [9.132, 0.079, 16.108], [1.849, 8.956, 12.56], [7.672, 0.173, 7.449], [8.322, 8.346, 11.98], [0.144, 10.117, 7.656], [0.609, 8.67, 5.487], [5.844, 3.1, 6.786], [0.024, 8.908, 8.736], [0.727, 7.261, 6.288], [7.322, 1.73, 5.262], [9.077, 6.942, 11.925], [4.188, 4.13, 11.166], [2.424, 7.236, 10.478], [1.306, 0.767, 5.731], [0.179, 10.134, 6.026], [4.867, 0.476, 13.076], [0.671, 2.4, 7.704], [9.925, 9.679, 17.265], [3.73, 6.478, 6.554], [7.495, 7.1, 5.528], [4.921, 0.962, 9.568], [7.357, 3.101, 6.169], [4.592, 1.865, 20.11], [7.644, 8.96, 19.563], [7.401, 7.101, 23.31], [0.232, 3.2, 15.99], [2.442, 5.262, 19.214], [8.548, 1.851, 23.737], [2.415, 0.006, 17.949], [8.875, 3.602, 21.924], [5.1, 7.31, 14.857], [10.223, 8.444, 19.924], [3.298, 5.347, 23.735], [0.901, 3.598, 21.732], [0.862, 8.85, 23.69], [9.046, 8.078, 18.329], [6.423, 2.05, 16.986], [8.55, 8.849, 23.738], [3.669, 3.468, 19.036], [6.149, 3.603, 21.725], [4.343, 0.196, 18.927], [3.107, 0.782, 16.126], [1.011, 6.678, 19.685], [7.401, 3.601, 23.311], [3.304, 8.854, 23.734], [6.108, 8.852, 23.679], [4.74, 8.853, 22.204], [9.748, 1.534, 16.454], [9.992, 8.851, 22.215], [3.303, 1.851, 23.733], [9.302, 4.85, 16.325], [3.62, 3.601, 21.916], [7.477, 3.313, 18.086], [2.894, 7.255, 16.383], [4.745, 10.239, 16.816], [3.624, 7.102, 21.924], [0.031, 3.43, 18.01], [4.74, 1.853, 22.204], [7.404, 0.1, 23.311], [0.859, 1.852, 23.692], [9.992, 1.852, 22.216], [2.154, 3.6, 23.314], [7.601, 0.349, 20.106], [6.224, 0.054, 13.804], [8.873, 7.104, 21.919], [6.104, 5.352, 23.682], [2.154, 7.101, 23.315], [6.15, 7.1, 21.723], [0.903, 7.104, 21.73], [4.952, 5.703, 19.824], [3.624, 0.104, 21.917], [0.076, 6.884, 17.795], [3.525, 5.898, 13.151], [2.158, 0.101, 23.316], [6.358, 0.691, 18.681], [6.217, 7.274, 19.63], [9.257, 1.408, 19.894], [2.181, 2.407, 19.352], [4.416, 2.085, 17.587], [0.856, 5.355, 23.683], [5.461, 7.539, 17.795], [8.546, 5.354, 23.734], [4.737, 5.351, 22.206], [3.707, 6.482, 18.065], [6.108, 1.854, 23.678], [2.001, 2.428, 16.347], [9.995, 5.336, 20.043], [9.51, 6.523, 15.201], [4.901, 9.003, 20.025], [8.876, 0.101, 21.925], [0.902, 0.1, 21.735], [6.151, 0.1, 21.725], [8.958, 4.608, 18.369], [9.988, 5.354, 22.21], [1.81, 9.846, 15.415], [0.562, 1.344, 18.631], [0.552, 1.892, 14.109], [0.804, 10.418, 13.692], [2.853, 7.699, 14.288], [9.43, 10.109, 14.557], [6.155, 8.729, 16.024], [4.812, 2.014, 12.34], [2.359, 7.888, 18.791], [6.579, 3.478, 11.298], [7.537, 0.245, 16.342], [5.053, 5.063, 15.09], [4.16, 4.765, 17.135], [2.392, 3.203, 12.854], [1.443, 8.481, 17.021], [8.101, 10.25, 12.705], [7.871, 6.42, 18.771], [0.678, 7.479, 15.068], [6.053, 3.172, 15.436], [8.261, 7.751, 16.234]]}, "structure_after_r2SCAN": {"cell_angstrom": [10.5, 10.5, 29.0], "elements": "O O O O Si O Si O O O O O Si O O Si Si Si O Si Si O O O Si O Si O O Si O O O Si O O O O O Si Si O O Si O O O O O Si Si O O O O O O Si Si O Si O O O Si Si O O Si O O Si O O Hf Hf O O O O O O O O O Hf Hf O Hf O Hf Hf Hf Hf O O Hf O Hf O O O O O O O O Hf Hf O Hf Hf Hf O O O Hf O O O O O O Hf O Hf O O O O O O Hf Hf O O O Hf O O O O Hf Hf O Dy O Sc Dy O Dy O O Dy O Dy O O Sc Dy O O O O", "tags": "10110000110111101011100100001110110111110001000101110100000011100101001011211212112221121211122221221211121222221122222121121111121221211112221211111111111111111111", "positions_angstrom": [[3.601, 0.6, 13.858], [8.443, 6.073, 7.804], [6.045, 5.092, 12.579], [4.71, 10.006, 11.64], [9.724, 2.888, 8.285], [2.887, 0.908, 7.989], [4.263, 3.494, 6.957], [10.034, 6.24, 5.794], [0.863, 9.19, 10.044], [0.207, 7.159, 11.651], [4.219, 4.968, 6.29], [8.669, 6.117, 10.52], [3.614, 1.76, 9.125], [4.272, 8.843, 9.337], [8.9, 6.166, 13.244], [7.697, 0.242, 5.815], [3.556, 2.863, 11.67], [8.454, 5.959, 6.17], [9.462, 1.886, 9.556], [0.895, 3.304, 13.059], [4.679, 5.586, 11.855], [3.634, 6.554, 8.152], [2.22, 6.694, 5.988], [10.224, 0.509, 11.809], [1.938, 1.7, 6.903], [7.77, 4.581, 5.58], [6.352, 8.117, 6.074], [4.83, 7.526, 5.93], [7.425, 4.162, 9.464], [5.144, 9.969, 10.09], [8.139, 1.945, 11.794], [3.028, 2.708, 6.201], [8.916, 8.828, 8.974], [8.618, 5.218, 9.186], [8.655, 2.882, 7.097], [10.535, 3.188, 11.68], [4.909, 6.613, 10.609], [0.55, 4.46, 14.13], [2.829, 1.974, 10.531], [9.665, 1.887, 11.169], [7.491, 9.409, 8.458], [9.236, 10.458, 5.371], [0.541, 7.594, 7.888], [1.366, 8.143, 11.176], [6.641, 9.567, 5.342], [3.904, 3.24, 8.549], [10.012, 4.357, 8.92], [6.731, 9.752, 9.859], [6.643, 8.289, 7.657], [3.83, 7.293, 9.584], [9.253, 0.022, 15.883], [1.939, 8.976, 12.43], [7.672, 0.173, 7.449], [8.334, 8.356, 11.934], [0.144, 10.117, 7.656], [0.609, 8.67, 5.487], [5.844, 3.1, 6.786], [0.024, 8.908, 8.736], [0.727, 7.261, 6.288], [7.322, 1.73, 5.262], [9.094, 6.96, 11.849], [4.294, 4.164, 11.039], [2.471, 7.219, 10.44], [1.306, 0.767, 5.731], [0.179, 10.134, 6.026], [4.892, 0.523, 12.923], [0.671, 2.4, 7.704], [10.028, 9.639, 17.046], [3.73, 6.478, 6.554], [7.495, 7.1, 5.528], [4.97, 0.964, 9.467], [7.357, 3.101, 6.169], [4.689, 1.722, 19.765], [7.731, 8.842, 19.203], [7.496, 6.956, 22.957], [0.306, 3.165, 15.811], [2.537, 5.153, 18.904], [8.644, 1.706, 23.385], [2.535, -0.086, 17.717], [8.97, 3.457, 21.572], [5.241, 7.332, 14.522], [10.323, 8.322, 19.612], [3.394, 5.202, 23.383], [0.996, 3.453, 21.38], [0.957, 8.705, 23.338], [9.156, 7.967, 18.014], [6.506, 1.939, 16.645], [8.645, 8.704, 23.386], [3.752, 3.358, 18.727], [6.245, 3.458, 21.373], [4.464, 0.041, 18.644], [3.212, 0.761, 15.94], [1.111, 6.565, 19.358], [7.496, 3.456, 22.959], [3.4, 8.709, 23.382], [6.204, 8.707, 23.327], [4.836, 8.708, 21.852], [9.815, 1.491, 16.221], [10.088, 8.706, 21.863], [3.399, 1.706, 23.381], [9.36, 4.765, 16.157], [3.716, 3.456, 21.564], [7.497, 3.164, 17.806], [3.057, 7.198, 16.121], [4.836, 10.127, 16.518], [3.72, 6.957, 21.572], [0.08, 3.307, 17.808], [4.835, 1.708, 21.852], [7.499, -0.045, 22.959], [0.955, 1.708, 23.34], [10.087, 1.707, 21.864], [2.249, 3.455, 22.962], [7.696, 0.228, 19.769], [6.246, 0.079, 13.624], [8.968, 6.959, 21.567], [6.199, 5.207, 23.329], [2.249, 6.956, 22.963], [6.246, 6.955, 21.371], [0.998, 6.959, 21.378], [5.066, 5.564, 19.487], [3.719, -0.041, 21.565], [0.222, 6.832, 17.443], [3.604, 5.862, 13.006], [2.254, -0.044, 22.964], [6.46, 0.565, 18.34], [6.351, 7.128, 19.301], [9.342, 1.298, 19.577], [2.264, 2.327, 19.077], [4.514, 1.992, 17.251], [0.952, 5.21, 23.331], [5.602, 7.372, 17.458], [8.642, 5.209, 23.382], [4.833, 5.206, 21.854], [3.813, 6.379, 17.799], [6.203, 1.709, 23.326], [2.049, 2.359, 16.207], [10.091, 5.235, 19.719], [9.721, 6.429, 15.026], [5.017, 8.838, 19.678], [8.972, -0.044, 21.573], [0.998, -0.045, 21.383], [6.247, -0.045, 21.372], [8.985, 4.435, 18.15], [10.083, 5.209, 21.858], [1.916, 9.82, 15.208], [0.669, 1.228, 18.348], [0.632, 1.962, 13.937], [0.976, 10.472, 13.522], [3.016, 7.715, 14.064], [9.622, 10.063, 14.356], [6.29, 8.642, 15.774], [4.913, 2.058, 12.204], [2.478, 7.788, 18.521], [6.683, 3.464, 11.295], [7.646, 0.16, 16.002], [5.164, 5.071, 14.876], [4.216, 4.673, 16.828], [2.502, 3.294, 12.764], [1.579, 8.414, 16.754], [8.202, 10.274, 12.664], [7.994, 6.291, 18.454], [0.845, 7.441, 14.823], [6.164, 3.148, 15.141], [8.411, 7.686, 15.965]]}, "notes_on_the_results": {"known_limit": "Where our DFT code holds a lanthanide's 4f shell in the core, it uses pslibrary's PAW files with an added f projector. That projector was set by agreement with VASP, so a repeat in VASP isn't wholly independent. "}, "run_times": ["melt and quench of 2 cells with the learned potential PET-MAD, 64 runs (164 atoms): 2,870 to 5,125 s each on 4 vCPUs (AMD EPYC).", "r²SCAN relaxation in our DFT code, 128 runs (164 atoms): 122 to 1,159 s each on 16 vCPUs (AMD EPYC, Intel Xeon).", "HSE06 single point in our DFT code, 4 runs (164 atoms): 461 to 818 s each on 16 vCPUs (AMD EPYC, Intel Xeon)."]}